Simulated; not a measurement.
{"material": "amorphous Zn₄₄Ga₂₈Sn₂₈ oxide", "family": "amorphous oxide semiconductors", "design": {"base": "Zn", "second": "Ga", "second_percent": 28, "third": "Sn", "third_percent": 28, "fourth": null, "fourth_percent": 0}, "nominal_atomic_percent": {"Ga": 11.57, "O": 58.68, "Sn": 11.57, "Zn": 18.18}, "method": "The learned potential PET-MAD-S 1.6 cooled 6 melts of about 104 atoms (starting temperature 3300 to 4000 K) at 73 to 88 K/ps, with its pressure corrected to DFT's, to 45% of their starting temperature, and then to 300 K in a few ps. r²SCAN+rVV10 then relaxed each glass's atoms and volume at 0 K. Springs kept the hot anions from pairing. So fast a quench leaves more disorder than a real glass has, and the composition may really crystallise or unmix. VASP then calculated the cells in r²SCAN+rVV10 at one k-point, without spin. A cell counts as relaxed if no force is over 0.15 eV/Å. A learned potential proposes how the ions follow a strain or a field, and directions in which it slides are pinned. That can leave one cell's modulus a fifth too high. The moduli are Voigt's averages, an upper bound. Neighbours are counted within 1.32 times the cation's usual distance to its three nearest anions, and their means are over the cations. The mean bond length averages each kind of bond's median. The formation energy is from the elements' crystals and molecules, whose runs had their own cutoff and k-meshes, with no correction. The electrons' responses are plain r²SCAN's. ε∞ is from our DFT code, by perturbation theory on a 3×3×3 mesh, with the cells as VASP had relaxed them. The ions' part of κ is VASP's, with Born charges from a finite field at one k-point. The spectrum is VASP's, of independent electrons on a 3×3×3 mesh, with the empty bands raised by HSE06's shift. Tauc's line is fitted where α is 30,000 to 200,000 per cm, and no gap is given where it ends well below the cells' lowest transitions. The index is at 633 nm, from our DFT code's ε∞, with that spectrum's dispersion.", "check_against_measurements": {"summary": "Against measurements on dense films and bulk glasses of oxides and oxynitrides, this method's mean error, and its root-mean-square error in a change, were: density 1% low and 5% (45 cases); Young's modulus 18% low and 21% (29 cases); index 1% high and 3% (34 cases); dielectric constant κ 3% low and 37% (76 cases); Tauc gap 13% low and 23% (31 cases, and 1 with no value). Over amorphous materials of all sorts, they were 1% high and 2% for 50 bond lengths, and 1% high and 13% for 53 coordination numbers. No formation energy or thermal conductivity was compared. Those cases had ε∞ from VASP's finite field at one k-point, so the index and κ with our DFT code's ε∞ haven't been compared with measurements.", "properties": {"density": {"bar": "met", "least_change_taken_as_resolved": "12%"}, "Young's modulus": {"bar": "missed, with an error in a change of 21% (23% among films), against a bar of 11% and 64% for predicting no change", "least_change_taken_as_resolved": "26%"}, "refractive index": {"bar": "missed, with an error in a change of 4.1% among films, against a bar of 3.5% and 19% for predicting no change", "least_change_taken_as_resolved": "7%"}, "dielectric constant κ": {"bar": "missed, with an error in a change of 37% (45% among films), against a bar of 15% and 90% for predicting no change", "least_change_taken_as_resolved": "57%"}, "mean bond length": {"bar": "missed, with an error in a change of 2.7% among films, against a bar of 2% and 22% for predicting no change", "least_change_taken_as_resolved": "4%"}, "mean coordination number": {"bar": "missed, with an error in a change of 13% (15% among films), against a bar of 10% and 69% for predicting no change", "least_change_taken_as_resolved": "17%"}}}, "density_g_per_cm3": {"mean": 5.802, "standard_error": 0.021, "cells": 6}, "youngs_modulus_gpa": {"mean": 103.632, "standard_error": 2.673, "cells": 6}, "refractive_index": {"mean": 2.055, "standard_error": 0.008, "cells": 4}, "static_dielectric_constant": {"mean": 14.121, "standard_error": 0.283, "cells": 4}, "mean_coordination": {"mean": 4.802, "standard_error": 0.027, "cells": 6}, "mean_bond_length_angstrom": {"mean": 1.99, "standard_error": 0.002, "cells": 6}, "formation_energy_ev_per_atom": {"mean": -1.754, "standard_error": 0.006, "cells": 6}, "reuss_lower_bound_on_youngs_modulus_gpa": 95.101, "neighbours": {"Ga": {"O": {"number": 4.5, "median_distance_angstrom": 1.884}}, "O": {"Ga": {"number": 0.888, "median_distance_angstrom": 1.884}, "Sn": {"number": 1.115, "median_distance_angstrom": 2.056}, "Zn": {"number": 1.378, "median_distance_angstrom": 2.005}}, "Sn": {"O": {"number": 5.653, "median_distance_angstrom": 2.056}}, "Zn": {"O": {"number": 4.451, "median_distance_angstrom": 2.005}}}, "notes_on_the_results": {"remarks": ["HSE06's highest filled and lowest empty levels at Γ, which may be a defect's, lie 2.51, 2.43, 2.44, 2.54 eV apart in the cells. It puts the six levels on each side of the gap 1.22 eV further apart, on average, than r²SCAN does.", "No Tauc gap is given, since the fitted line ends below the cells' lowest transitions.", "The cells' own indices are 2.036, 2.052, 2.056, 2.077, and those cells' mean density is 5.796 g/cm³."]}, "run_times": ["r²SCAN response to a field in our DFT code, 4 runs (102 to 104 atoms): 27 to 32 s each on one H100."]}